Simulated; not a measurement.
{"formula": "Mg6Pd16Si7", "space_group": "Fm-3m", "property": "electric field gradients and quadrupole couplings", "method": {"name": "r²SCAN", "program": "our DFT code", "known_error": "In our tests on 74 crystals, 83 quadrupole couplings of various elements lay typically 10% from the measured ones, and within 25% four times in five, though small ones can be far off."}, "notes": ["The gradients are for atoms at rest. Vzz is the tensor's principal value of largest size. A coupling is the size of eQVzz/h, for the isotope's tabulated quadrupole moment Q (Stone, IAEA, INDC(NDS)-0833, 2021). A site's number counts its element's sites in the structure's order."], "caution": "Some of these results are doubtful; see the notes after them.", "structure": {"cell": {"a": 12.034}, "sites": [["Mg", "24e", 0.2925, 0, 0], ["Pd", "32f", 0.1166, 0.1166, 0.1166], ["Pd", "32f", 0.3401, 0.3401, 0.3401], ["Si", "4a", 0, 0, 0], ["Si", "24d", 0, 0.25, 0.25]], "relaxed_in": "r²SCAN", "starting_structure": "a guess, made by putting other elements into another crystal's structure, and relaxing or resizing it with learned potentials"}, "values": {"sites": {"Mg": {"Vzz_1e21_V_per_m2": 0.99, "asymmetry": 0.0, "Vzz_axis": "along ⟨100⟩", "isotope": "25Mg", "quadrupole_coupling_size_MHz": 4.76, "highest_NQR_line_MHz": 1.43}, "Pd1": {"Vzz_1e21_V_per_m2": -2.84, "asymmetry": 0.0, "isotope": "105Pd", "quadrupole_coupling_size_MHz": 45.3, "highest_NQR_line_MHz": 13.6}, "Pd2": {"Vzz_1e21_V_per_m2": 2.42, "asymmetry": 0.0, "isotope": "105Pd", "quadrupole_coupling_size_MHz": 38.7, "highest_NQR_line_MHz": 11.6}, "Si1": {"Vzz_1e21_V_per_m2": 0.0}, "Si2": {"Vzz_1e21_V_per_m2": -2.79, "asymmetry": 0.48}}}, "ground_state": {"method": "r²SCAN", "program": "our DFT code", "energy_above_hull_meV_per_atom": 0, "magnetic_order": "none"}, "notes_on_the_results": {"notes": ["Among the atoms of Mg, Vzz lies along 3 different directions.", "The gradient at Pd1 and Pd2 is what is left of large parts that cancel. In our repeats of gradients over 0.3 × 10²¹ V/m² that passed our other checks, our DFT code's and VASP's sizes differed by over a quarter at 3 of 36 sites of Pd and 12 of 55 of Pt.", "At Pd1, Pd2 and Si2, a coarser mesh of k-points may change the gradient by up to a quarter, or by 0.04 × 10²¹ V/m² where it is small."]}, "run_times": {"this_property": ["Our DFT code, r²SCAN single point with electric field gradients (29 atoms, 6×6×6 k-mesh): 14 s on 16 vCPUs (Intel Xeon).", "Our DFT code, r²SCAN single point with electric field gradients (29 atoms, 5×5×5 k-mesh): 40 s on 4 vCPUs (Intel Xeon).", "Together these used 6.4 vCPU-minutes."]}}